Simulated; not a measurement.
{"formula": "Mg2GeO4", "space_group": "Pnma", "property": "point defect", "of": {"defect": "Li on Mg's site", "site": ["Mg", "4a", 0, 0, 0]}, "method": {"name": "HSE06 supercell at one k-point, with the atoms held where r²SCAN left them after a search in PBEsol, and corrected for its size", "program": "VASP 6.6.1, with our DFT code for the band gap and the permittivities, and pydefect 0.10.1 for the correction", "known_error": "Only two deep acceptors' levels were checked, which were 0.06 and 0.13 eV deeper than measured; it binds localised holes less deeply than our study in r²SCAN, by up to 2 eV in the widest gaps."}, "notes": ["Only the nearest neighbours are listed, so longer bonds may be left out.", "The remaining notes are on the crystal's structure and ground state.", "A real form can lie above another if it is made at high pressure or temperature. DFT can also misrank two forms, as r²SCAN puts rutile above anatase, and hcp Co above bcc.", "The gap in r²SCAN is typically 20 to 30% too narrow, by our tests."], "caution": "Some of these results are doubtful; see the notes after them.", "values": {"host_band_gap_eV": 5.47, "stable_charges": [0, -1], "further_charges_may_be_stable": true, "transition_levels": [{"charges": "0/-1", "above_valence_band_eV": 0.96, "below_conduction_band_eV": 4.51}]}, "structure": {"cell": {"a": 10.292, "b": 6.023, "c": 4.913}, "sites": [["Mg", "4a", 0, 0, 0], ["Mg", "4c", 0.2243, 0.25, 0.4928], ["Ge", "4c", 0.4053, 0.25, 0.9356], ["O", "4c", 0.06, 0.25, 0.7292], ["O", "4c", 0.4082, 0.25, 0.2883], ["O", "8d", 0.1647, 0.521, 0.2661]], "relaxed_in": "r²SCAN", "starting_structure": "a calculated one from the Materials Project"}, "ground_state": {"method": "r²SCAN", "program": "our DFT code", "energy_above_hull_meV_per_atom": 18, "magnetic_order": "none"}, "notes_on_the_results": {"notes": ["Charges from +1 to −1 were calculated, in a supercell of 112 atoms whose images lie 11.5 Å apart. There, at one mean-value k-point, away from Γ, VASP relaxed seven defect structures with PBEsol, and then, with r²SCAN, the best at each charge that the defect held. A relaxation stops, often at its first step in the second functional, once it is predicted to gain under 4 meV more in the first or 8 meV in the second, and that gain is counted. One that runs out of steps may have up to 50 meV left. The size correction (after Kumagai and Oba) uses a static permittivity of 7.4 to 7.7 by axis. Of two sites it is on the one that is lowest at a charge of −1, by 0.38 eV in PBEsol. Its other charges were started only there, and on another site its levels may differ.", "VASP then ran HSE06 on two of the defect's structures and on the perfect cell, with the atoms held. Those are the states that were stable in r²SCAN or might become so, and the hybrid hasn't tested any other charge. The valence-band top is the perfect cell's highest level, moved by r²SCAN's step from its k-point to the true top, and the gap of 5.5 eV is HSE06's by our DFT code.", "As the Fermi level rises through the gap, the defect's charge goes from 0 to −1. (0/−1) lies 0.96 eV above the valence-band top and 4.51 eV below the conduction-band bottom. No positive state was found to be stable in the gap (but no starting structure put a second hole into the first one's distortion).", "Counting from the valence-band top, the study from r²SCAN's energies, in the same gap, has (0/−1) at 1.78 eV. That study's energy at a charge of 0 isn't plain r²SCAN's, whose self-interaction tends to spread a carrier. The trapped hole's energy is taken from its orbital, as calculated in the same structure without that carrier.", "At a charge of −1, it has 6 O at 2.05 to 2.23 Å, where Mg had 6 O at 2.06 to 2.14 Å. At a charge of 0, with one unpaired electron and 78% of the atoms' spin on one O, it has 5 O at 1.99 to 2.18 Å, where Mg had 6 O at 2.06 to 2.14 Å (of which 1 O is now 2.63 Å away), and lies 0.3 Å off the site.", "With self-interaction taken out, the study in r²SCAN traps a hole 1.78 eV from the valence-band top, at a charge of 0. Methods can differ by half an eV or more on such a carrier, even on one structure.", "HSE06 often makes so wide a gap too narrow, by a few tenths of an eV or, in the widest, by over 2 eV, so levels may lie further from one edge or both than is given, and one just inside the true gap may be missed.", "The remaining notes are on the crystal's structure and ground state.", "The crystal lies 18 meV per atom above another structure of this formula, a measured one (COD 9010486) in space group Fd-3m."]}, "run_times": {"this_property": ["Our DFT code, r²SCAN single point (28 atoms, 36 k-points): 12 s on 4 vCPUs (AMD EPYC).", "Our DFT code, HSE06 single point (28 atoms, 16 k-points): 42 s on 16 vCPUs (AMD EPYC).", "Our DFT code, r²SCAN single point with band energies (28 atoms, 64 k-points, bands at 4 k-points): 22 s on 4 vCPUs (AMD EPYC).", "Our DFT code, r²SCAN DFPT Γ-point phonons, permittivity and Born charges with their ground state (28 atoms, 36 k-points, further k-points of its own for the field's response): 74 s on 16 vCPUs (AMD EPYC).", "pydefect, finite-size charge corrections, 17 runs: 2 to 3 s each on 4 vCPUs, summing to 44 s.", "Its runs, timed or not, include those on the perfect crystal, and the semilocal search for the defect's structures."]}}